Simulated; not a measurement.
{"formula": "Y(CH3ON)2(HCO2)3", "space_group": "C2", "property": "refractive index and optical absorption", "method": {"name": "r²SCAN by independent particles, moved to HSE06's gap, without excitons, local fields, phonons or spin–orbit coupling", "program": "dft", "known_error": "In our tests on 54 crystals with direct gaps over 1.2 eV, it missed the refractive index measured below the gap by 3% on average, while Abbe numbers were about a quarter too high, and absorption near the edge was often only half the measured."}, "notes": ["The onsets share the error of HSE06's gap. In our tests on 19 crystals other than halides to which it gave over 6 eV, HSE06 missed the measured gap, mostly an edge of absorption, by 0.65 eV on average, and was usually too narrow.", "Coordinates of k are in the reciprocal axes of the conventional cell.", "The remaining notes are on the crystal's structure and ground state.", "Another structure of this formula may hold other molecules, as an isomer does, and then isn't a form of the same compound.", "The gap in r²SCAN is typically 20 to 30% too narrow, by our tests."], "caution": "The crystal's structure or ground state is in some doubt; see the notes after the results.", "values": {"refractive_index_at_long_wavelengths": 1.6, "electronic_permittivity": 2.56, "refractive_index_at_589_nm": 1.62, "refractive_index_at_589_nm_by_polarisation": {"at 24° from a": 1.59, "at 43° from c": 1.63, "along b": 1.63}, "birefringence_at_long_wavelengths": 0.041, "birefringence_at_589_nm": 0.043, "abbe_number": 51, "onset_of_direct_absorption_at_1_per_μm_eV": 6.51, "onset_above_band_gap_eV": 0.06, "onset_of_direct_absorption_at_10_per_μm_eV": 6.79, "direct_absorption_at_589_nm_per_μm": 0, "efficiency_of_an_ideal_solar_cell_0.5_μm_thick_by_direct_absorption_percent": 0.0}, "structure": {"cell": {"a": 11.301, "b": 7.071, "c": 6.531, "beta": 108.93}, "sites": [["N", "4c", 0.1508, 0, 0.9696], ["H", "2a", 0, 0.6018, 0], ["H", "4c", 0.0125, 0.9773, 0.6817], ["H", "4c", 0.1246, 0.1366, 0.9737], ["H", "4c", 0.1884, 0.1495, 0.3896], ["H", "4c", 0.2189, 0.9413, 0.0968], ["Y", "2b", 0, 0.5179, 0.5], ["C", "2a", 0, 0.4473, 0], ["C", "4c", 0.089, 0.9001, 0.799], ["C", "4c", 0.2394, 0.2207, 0.5432], ["O", "4c", 0.0037, 0.3637, 0.8316], ["O", "4c", 0.1123, 0.7326, 0.7672], ["O", "4c", 0.147, 0.6871, 0.3706], ["O", "4c", 0.1767, 0.3313, 0.6202]], "relaxed_in": "r²SCAN", "starting_structure": "a measured one from the Crystallography Open Database"}, "ground_state": {"method": "r²SCAN", "program": "dft", "energy_above_hull_meV_per_atom": 121, "magnetic_order": "none"}, "notes_on_the_results": {"notes": ["Every transition is moved up by 1.29 eV, which makes the least direct gap 6.50 eV, as in HSE06. The band gap in HSE06 is 6.44 eV, and without phonons nothing is absorbed between the two.", "The transition across r²SCAN's least direct gap, at a point near k = (1, 0.39, −0.5), is weak: its Kane energy 2|p|²/m is 0.11 eV, as a mean over polarisations. The first transition at that point whose mean Kane energy is 1 eV or more lies 1.57 eV higher.", "Some polarisation reaches 1 per μm at 6.50 eV, and at 6.61 eV all of them do, a spread of 0.10 eV. The first polarisation lies nearly perpendicular to the ab plane and the last at 8° from a, 79° apart.", "Up to 14 eV, the mean ε₂, smoothed by 0.1 eV, has peaks of 3.3 at 8.0 eV and 2.6 at 10.9 eV.", "The remaining notes are on the crystal's structure and ground state.", "Another structure of this formula, a measured one (COD 1562659) in space group C222_1, lies 6 meV per atom below the crystal."]}, "run_times": {"this_property": ["HSE06 single point with band energies (25 atoms, 3×3×3 k-mesh, bands at 7 k-points): 21 s on 16 vCPUs (AMD EPYC).", "r²SCAN single point with independent-particle optics (25 atoms, 75 k-points, 115 bands, k·p interpolation between the k-points): 56 s on 4 vCPUs (AMD EPYC).", "r²SCAN single point with independent-particle optics (25 atoms, 75 k-points, 1 k-point for the optics, 46 empty bands): 29 s on 4 vCPUs (AMD EPYC).", "Together these used 11 vCPU-minutes."]}}